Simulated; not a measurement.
{"formula": "LaCu2In3", "space_group": "P6/mmm", "property": "relaxed structure and formation energy", "method": {"name": "r²SCAN", "program": "dft", "known_error": "On alloys and other crystals with few anions or none in our tests, it missed measured formation enthalpies by 0.05 eV per atom and volumes by 1.5% on average. Its competing phases and elements may have used any of our builds. Put on one zero, their energies agreed within 0.13 meV per atom in nine of ten, but about one magnetic run in fifty ended in another state."}, "notes": ["A learned potential took the relaxation's first steps, and DFT finished it. No distortion of lower symmetry was looked for, except any that an order of spins or orbitals brings, so the crystal may be unstable against one.", "The hull is built from a list of measured and predicted phases of these elements, in the same method. Most of those were relaxed by a learned potential and then loosely by DFT, which in a few left the potential's cell as it was.", "In our tests the cohesive energies of 22 transition metals missed by 0.4 eV per atom on average, and a compound carries its elements' errors in proportion.", "The states at the Fermi level are averaged over about 0.1 eV.", "The formation energy is relative to double hcp La, fcc Cu and tetragonal In.", "Our list of phases has no other structure of this formula, so none was compared."], "structure": {"cell": {"a": 5.905, "c": 4.253}, "sites": [["La", "1a", 0, 0, 0], ["Cu", "2c", "1/3", "2/3", 0], ["In", "3g", 0.5, 0, 0.5]], "relaxed_in": "r²SCAN", "before_relaxation": {"source": "a calculated one from the Alexandria database", "space_group": "P6/mmm", "cell": {"a": 5.928, "c": 4.334}, "sites": [["La", "1a", 0, 0, 0], ["Cu", "2c", "1/3", "2/3", 0], ["In", "3g", 0.5, 0, 0.5]]}}, "values": {"formation_energy_eV_per_atom": -0.326, "energy_above_hull_meV_per_atom": 81, "cohesive_energy_eV_per_atom": 3.48, "band_gap_eV": 0.0, "states_at_fermi_level_per_eV_per_atom": 0.34, "unenhanced_sommerfeld_coefficient_mJ_per_K2_per_mol_of_atoms": 0.79, "density_g_per_cm3": 7.89, "volume_Å3_per_atom": 21.41, "magnetic_order": "none", "dimensions_of_bonding": 3, "is_polar": false, "nearest_neighbours_Å": {"Cu–In": 2.73, "La–Cu": 3.41}, "neighbours": {"La": "6 Cu at 3.41 Å, 12 In at 3.64 Å and 2 La at 4.25 Å", "Cu": "6 In at 2.73 Å, 3 Cu at 3.41 Å and 3 La at 3.41 Å", "In": "4 Cu at 2.73 Å, 4 In at 2.95 Å and 4 La at 3.64 Å [icosahedron]"}, "lowest_mixture_of_other_formulas": [{"formula": "LaCuIn3", "space_group": "I4mm", "share_of_atoms": 0.833, "formation_energy_eV_per_atom": -0.489, "structure_is_by_analogy": true}, {"formula": "Cu", "share_of_atoms": 0.167}], "energy_above_that_mixture_meV_per_atom": 81}, "notes_on_the_results": {"notes": ["No lower state came from starting with parallel or opposed spins. The first, coarse run had moments, which died in the relaxation."]}, "run_times": {"relaxation_and_ground_state": ["The learned potential PET-MAD, first guess at the structure, which DFT may not use (6 atoms): 14 s on 4 vCPUs (Intel Xeon).", "r²SCAN single point, 9 runs: from 8 s (6 atoms, 288 k-points, light settings) to 58 s (12 atoms, 144 k-points, spin-polarised, light settings) on 4 vCPUs, summing to 2.8 min.", "r²SCAN relaxation, 2 runs (6 atoms, 441 k-points, spin-polarised, 5 steps): 5 to 15 s each on 16 vCPUs.", "r²SCAN single point with band energies (6 atoms, 441 k-points, bands at 164 k-points): 15 s on 4 vCPUs (Intel Xeon).", "Together these used 19 vCPU-minutes."]}}